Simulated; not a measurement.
{"formula": "HfMn4Al", "space_group": "F-43m", "property": "a calculation that gave no result", "of": {"calculation": "magnetocrystalline anisotropy", "settings": {"functional": "r2SCAN", "self-consistent": false}}, "method": {"name": "magnetocrystalline anisotropy, for the crystal as relaxed in r²SCAN", "program": "dft"}, "notes": ["The remaining notes are on the crystal's structure and ground state.", "r²SCAN can give a metal moments that are too large, or that the real one lacks, and can choose the wrong order."], "caution": "The crystal's structure or ground state is in some doubt; see the notes after the results.", "structure": {"cell": {"a": 7.009}, "sites": [["Hf", "4a", 0, 0, 0], ["Mn", "16e", 0.6234, 0.6234, 0.6234], ["Al", "4c", 0.25, 0.25, 0.25]], "relaxed_in": "r²SCAN", "starting_structure": "a calculated one from the Alexandria database"}, "ground_state": {"method": "r²SCAN", "program": "dft", "energy_above_hull_meV_per_atom": 76, "magnetic_order": "antiferromagnetic"}, "notes_on_the_results": {"notes": ["The anisotropy is not settled, since the spins' response to spin–orbit coupling comes out unstable. An unstable response may be the method's fault, or the calculated collinear order may be no minimum.", "The remaining notes are on the crystal's structure and ground state.", "In its magnetic order, a distortion strains the crystal by up to 1.0% and shifts atoms by up to 0.03 Å, which is averaged out in the structure that is given."]}, "run_times": {"this_calculation": ["r²SCAN single point with force-theorem magnetic anisotropy, stopped by an error, 3 runs (12 atoms, 216 k-points, spin-polarised): 44 to 71 s each on 16 vCPUs (AMD EPYC), summing to 2.8 min."]}}